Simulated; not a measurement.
{"formula": "Y4IrTe2S", "space_group": "P2/m", "property": "orbital make-up of the electronic states", "method": {"name": "r²SCAN+rVV10, with Löwdin's projections of the states", "program": "our DFT code", "known_error": "In our tests on 61 crystals, our DFT code and VASP agreed within 0.05 eV on a centre and 1 point on a share nine times in ten, but another choice of orbitals often changes a share by 10 to 60% of itself, and typically moves a centre by 0.1 eV, or by 0.3 for an early metal's d and 0.7 for a metal's p."}, "notes": ["Our DFT code projects the states on free atoms' orbitals, made orthogonal by Löwdin's method, and our own script averages over energy, so counts and shares are approximate.", "A shell's centre is the mean energy of the middle 80% of its filled states, over all its element's atoms, and its marks are the means around their 10% and 90% points. Its count includes its share of the bonds, so a formally empty shell has one too.", "Energies are from the Fermi level, and states are counted down to −12 eV, or −17 for Y 4d, Te 5s, Te 5p and S 3p. A shell may have gaps between its marks, so its centre is a mean and needn't be a level. Weight in a distant band can pull a mark far out, and the centre too.", "Densities of states are of both spins, and are converged to about 5%, except beside narrow peaks and in dips. Those at the Fermi level are averaged over about 0.1 eV, so beside a steep edge they take in its tail.", "The rest of the states lies in shells that aren't named, such as most elements' outer s, or in no orbital, as between the atoms. Most metals' empty p shells aren't projected on, so their neighbours' counts and shares take in part of that weight.", "The d shell of Y is wide enough to take in part of the neighbours' states, so its weight in the filled states and at the Fermi level can be too high.", "These states are calculated without spin–orbit coupling, which would split Ir 5d and Te 5p."], "values": {"filled_shells": {"Y 4d": {"electrons_per_atom": 2.0, "centre_eV": -3.03, "lower_mark_eV": null, "upper_mark_eV": -0.2}, "Ir 5d": {"electrons_per_atom": 8.1, "centre_eV": -2.65, "lower_mark_eV": -3.4, "upper_mark_eV": -2.1}, "Te 5s": {"electrons_per_atom": 1.7, "centre_eV": -12.14, "lower_mark_eV": -12.5, "upper_mark_eV": -11.3}, "Te 5p": {"electrons_per_atom": 4.6, "centre_eV": -3.72, "lower_mark_eV": -5.1, "upper_mark_eV": -2.3}, "S 3p": {"electrons_per_atom": 4.7, "centre_eV": -5.03, "lower_mark_eV": -5.8, "upper_mark_eV": -3.8}}, "states_at_the_fermi_level_per_eV_per_atom": 0.57, "mean_states_per_eV_per_atom_in_ranges_from_the_fermi_level": {"−1.5 to 0 eV": 0.25, "−0.3 to 0 eV": 0.66, "0 to 0.3 eV": 0.53, "0 to 1.5 eV": 0.49}, "shares_at_the_fermi_level_percent": {"Y 4d": 72, "Te 5p": 5, "Ir 5d": 4, "S 3p": 1, "Te 5s": 1, "the rest": 17}, "states_at_the_fermi_level_per_eV_per_atom_of_its_element": {"Y 4d": 0.82, "Ir 5d": 0.18, "Te 5s": 0.012, "Te 5p": 0.12, "S 3p": 0.068}}, "structure": {"cell": {"a": 7.254, "b": 4.084, "c": 7.419, "beta": 108.7}, "sites": [["Y", "2m", 0.2554, 0, 0.7871], ["Y", "2n", 0.224, 0.5, 0.2052], ["Ir", "1a", 0, 0, 0], ["Te", "1f", 0, 0.5, 0.5], ["Te", "1g", 0.5, 0, 0.5], ["S", "1e", 0.5, 0.5, 0]], "relaxed_in": "r²SCAN+rVV10", "starting_structure": "a calculated one from the Alexandria database"}, "ground_state": {"method": "r²SCAN+rVV10", "program": "our DFT code", "energy_above_hull_meV_per_atom": 37, "magnetic_order": "none"}, "notes_on_the_results": {"notes": ["Part of Y 4d lies far down, among the s bands, which pull its lower mark down to −7.7 eV, so that isn't given as a value.", "Within 1.5 eV of the Fermi level the density of states, per eV and atom and averaged over about 0.1 eV, is highest (0.71) at −0.25 eV. It stays above half of that from −0.53 to +0.62 eV. Unaveraged, it is under 0.002, as in a gap or a very light band, from about −1.57 to −1.07 eV."]}, "run_times": {"this_property": ["Our DFT code, r²SCAN+rVV10 single point with density of states (8 atoms, 225 k-points, 1,600-point k-mesh for the density of states): 38 s on 16 vCPUs (AMD EPYC)."]}}